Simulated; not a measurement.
{"material": "amorphous SiO₂/largely crystalline HfO₂ with an oxide layer of 75% Dy and 25% Lu", "family": "dipole layers between amorphous silica and largely crystalline hafnia", "design": {"dopant": "Dy", "codopant": "Lu", "share": 25}, "added_cations_1e14_per_cm2": {"Dy": 5.44, "Lu": 1.81}, "method": "Learned potentials made this structure. NEP89 quenched the two films, and PET-MAD relaxed them, and then, with every mass set to 25 u, melted the middle of the stack at 5000 K, held it at 3200 K for 4.5 ps, cooled it to 1400 K in 9 ps and then to 100 K, and relaxed it. r²SCAN in our DFT code at 500 eV (PAW, Γ point, dipole correction) then relaxed it for up to 12 steps, towards 0.12 eV/Å. Atoms tagged 0 stayed where the potentials put them, and those tagged 2 moved as one body. The undoped stacks' and crystalline oxides' values were calculated beforehand in our DFT code, with the same PAW files. A threshold shift is the vacuum step of a blank, which is the same stack with a layer of HfO₂, less this stack's. The learned potential is poor for open 4f shells, so it melted Y in place of Dy, and only the DFT relaxation tells the two apart. There Dy is trivalent, with its 4f electrons held in the core, so their levels are left out of the gap.", "check_against_measurements": "This method missed its check: for six elements, differences between mean shifts were 0.32 V off, where 0.25 was allowed and predicting no change gives 0.44. That supports a large change's direction, and not its size. The other quantities are unchecked. Measured with Dy alone, in other stacks: about −0.25 V from a 1 nm cap, of which an unknown share reached the interface (Van Elshocht et al., Journal of Vacuum Science and Technology B 27, 209, 2009). No measured shift was compared for Lu.", "limits": "There is no silicon channel, gate metal or fixed charge, and the layer was put at the interface by hand. The potentials have no explicit long-range electrostatics. PET-MAD's energies favour large dipoles more than r²SCAN's do, so it probably exaggerates differences between layers. The slab's free faces can set its gap. The melt's height is fixed by an assumed volume for each oxide, which the added thickness mostly repeats.", "note": "This is one small glass. Its step scatters from glass to glass by 0.6 to 1.2 V, depending on the layer, so only the mean of many is a prediction. A state's shares are as our DFT code divides it among the atoms, and another division would give other shares.", "caution": "Some of these results are doubtful; see the notes after them.", "zero_of_the_shifts": "The blank only adds HfO₂ to HfO₂, which should shift nothing, yet its vacuum step lies 0.26 ± 0.05 V from that of the stack with no layer, for an unknown cause. So the zero of these shifts is unsure by about that much, and those from the blank were mostly more negative than the measured ones.", "threshold_shift_of_all_cells_V": {"mean": -0.38, "standard_error": 0.07, "cells": 128, "mean_from_the_stack_with_no_layer": -0.116}, "r2SCAN": {"vacuum_step_hafnia_less_silica_eV": -1.304, "slab_gap_eV": 4.023, "highest_filled_state_shares": {"Si": 0.0, "O": 0.95, "Hf": 0.03, "Dy": 0.02, "Lu": 0.0}, "lowest_empty_state_shares": {"Si": 0.0, "O": 0.38, "Hf": 0.62, "Dy": 0.0, "Lu": 0.0}, "threshold_shift_V": -0.092, "largest_force_left_eV_per_angstrom": 0.117, "dopants": {"Dy": {"effective_coordination_number": 5.64, "oxygen_bond_angstrom": 2.276, "share_of_its_oxygens_on_Si": 0.39, "share_of_its_oxygens_on_Hf": 0.61}, "Lu": {"effective_coordination_number": 4.67, "oxygen_bond_angstrom": 2.176, "share_of_its_oxygens_on_Si": 0.33, "share_of_its_oxygens_on_Hf": 0.56}}, "Si_O_Si_bridges": 42, "oxygens_on_one_Si": 12, "O_O_bonds": 0}, "structure_from_the_learned_potentials": {"cell_angstrom": [10.5, 10.5, 29.0], "elements": "Si O O Si O O O O O O O O O O Si O O O O Si O Si O Si O O O Si O O Si O Si Si O O O O O Si O O Si Si Si Si Si O O O O O O Si Si O O O Si Si Si Si O O O O O O Si Si O O O O Hf O O Hf Hf O O Hf O O O O O Hf Hf O O Hf Hf O O Hf O O O O O Hf O O O Hf Hf Hf O O Hf O O O Hf O O O O O O O O Hf O Hf Hf Hf Hf O O O O O O O O Hf Hf Hf Hf O O O O O O O Dy O O O O Dy Dy Lu Dy O Dy O Lu O O Dy", "tags": "10011111001101001000000010101101100110010001010000011001001111001111100122122122222111111222112121112121222112121222112211221121211122121222111111111111111111111111", "positions_angstrom": [[5.531, 5.146, 10.027], [6.033, 1.217, 6.449], [3.886, 8.082, 8.765], [3.085, 3.438, 11.167], [2.873, 2.163, 10.155], [0.881, 6.532, 12.111], [0.035, 0.222, 9.625], [6.89, 4.447, 10.696], [4.447, 2.524, 8.176], [1.002, 2.716, 5.412], [3.773, 0.393, 13.414], [8.255, 2.374, 11.836], [8.086, 0.843, 8.135], [1.403, 8.269, 9.86], [3.244, 1.565, 8.706], [6.092, 9.52, 7.981], [1.615, 4.128, 11.421], [9.304, 9.105, 8.184], [6.905, 5.936, 6.178], [1.547, 9.244, 6.016], [5.449, 5.414, 8.428], [9.769, 4.477, 8.645], [0.288, 3.91, 7.545], [2.596, 6.413, 6.139], [8.05, 10.337, 13.134], [10.462, 9.365, 5.737], [8.166, 9.946, 10.468], [6.982, 0.121, 7.151], [2.41, 6.445, 14.255], [4.135, 4.47, 10.435], [2.14, 1.703, 6.027], [9.372, 4.789, 11.73], [4.884, 7.843, 11.488], [4.805, 9.402, 8.952], [7.857, 9.764, 6.083], [8.986, 3.372, 9.502], [3.356, 7.33, 11.748], [8.753, 5.523, 7.955], [1.642, 5.239, 5.541], [2.281, 10.417, 12.95], [5.622, 3.816, 6.277], [9.032, 7.354, 6.12], [8.516, 5.862, 6.391], [7.494, 7.97, 16.225], [4.952, 2.414, 6.625], [0.834, 9.647, 10.586], [9.152, 8.893, 6.549], [4.192, 6.049, 6.12], [2.104, 0.169, 5.475], [2.278, 7.878, 5.434], [9.487, 4.816, 5.53], [2.132, 10.295, 11.326], [10.302, 9.345, 11.792], [5.515, 5.344, 6.792], [2.284, 7.912, 8.516], [5.125, 9.188, 10.561], [2.138, 6.531, 7.694], [2.01, 1.713, 7.663], [8.996, 10.371, 9.147], [2.157, 7.234, 12.851], [0.421, 5.224, 11.252], [8.348, 3.671, 10.972], [3.814, 0.082, 8.543], [1.738, 9.137, 7.62], [0.187, 5.395, 9.659], [7.109, 6.763, 15.168], [5.696, 6.566, 10.84], [8.295, 7.844, 12.224], [8.664, 9.389, 11.963], [0.465, 4.179, 5.955], [3.65, 2.209, 5.678], [5.595, 7.996, 12.917], [7.151, 9.93, 23.521], [1.903, 2.918, 23.539], [7.424, 8.013, 19.538], [1.903, 9.923, 23.526], [4.346, 6.415, 23.588], [2.142, 8.026, 19.439], [5.775, 2.919, 22.047], [9.59, 2.922, 23.585], [7.15, 2.926, 23.515], [0.53, 9.924, 22.055], [9.592, 6.426, 23.578], [8.468, 4.51, 17.433], [6.154, 1.625, 14.299], [6.57, 7.651, 17.628], [0.616, 4.581, 17.842], [4.287, 2.306, 14.343], [4.593, 2.725, 18.127], [1.903, 6.426, 23.537], [4.346, 2.913, 23.582], [0.532, 2.925, 22.064], [7.272, 4.627, 19.375], [8.452, 6.211, 19.583], [9.916, 4.673, 21.769], [4.635, 6.391, 18.21], [1.939, 8.171, 21.575], [1.18, 9.924, 19.691], [4.349, 9.516, 15.659], [6.457, 9.901, 19.702], [7.187, 8.173, 21.57], [9.841, 2.925, 17.981], [9.914, 8.175, 21.763], [3.232, 6.231, 19.604], [1.942, 4.676, 21.582], [8.445, 8.174, 23.152], [3.195, 1.166, 23.16], [2.042, 1.321, 19.437], [0.778, 6.431, 19.913], [7.189, 4.681, 21.566], [1.116, 1.623, 15.514], [4.346, 9.916, 23.585], [5.977, 2.916, 19.923], [9.592, 9.924, 23.578], [8.442, 1.174, 23.149], [7.186, 1.174, 21.563], [1.217, 10.158, 16.006], [5.945, 6.415, 19.908], [9.914, 1.177, 21.765], [4.659, 1.167, 21.763], [3.216, 3.038, 19.632], [6.279, 1.524, 17.802], [4.664, 4.67, 21.772], [3.195, 8.165, 23.161], [9.159, 8.624, 19.047], [1.965, 4.616, 19.367], [8.442, 4.673, 23.152], [3.172, 4.978, 15.578], [5.776, 9.919, 22.052], [0.664, 2.931, 19.899], [1.071, 1.699, 17.666], [9.749, 2.242, 15.726], [1.939, 1.178, 21.575], [4.663, 8.167, 21.77], [5.839, 4.628, 17.863], [7.152, 6.425, 23.531], [2.052, 8.795, 13.463], [0.533, 6.424, 22.06], [5.781, 6.42, 22.057], [3.198, 4.667, 23.165], [7.381, 1.314, 19.426], [2.25, 3.264, 15.001], [9.016, 0.982, 18.304], [7.028, 9.467, 15.882], [3.884, 8.397, 18.466], [1.224, 0.925, 13.613], [4.886, 4.289, 14.963], [8.529, 3.068, 19.571], [5.215, 10.019, 17.528], [3.326, 4.56, 17.61], [3.968, 6.702, 16.35], [1.212, 7.896, 17.661], [7.684, 4.22, 14.024], [10.26, 9.799, 17.625], [2.578, 8.428, 15.79], [8.185, 2.068, 13.868], [9.939, 6.456, 18.05], [3.75, 3.055, 12.555], [7.265, 6.224, 12.902], [9.078, 7.898, 16.522], [6.934, 4.733, 15.866], [3.786, 0.806, 18.681], [4.074, 1.991, 16.332], [5.866, 9.892, 14.053]]}, "structure_after_r2SCAN": {"cell_angstrom": [10.5, 10.5, 29.0], "elements": "Si O O Si O O O O O O O O O O Si O O O O Si O Si O Si O O O Si O O Si O Si Si O O O O O Si O O Si Si Si Si Si O O O O O O Si Si O O O Si Si Si Si O O O O O O Si Si O O O O Hf O O Hf Hf O O Hf O O O O O Hf Hf O O Hf Hf O O Hf O O O O O Hf O O O Hf Hf Hf O O Hf O O O Hf O O O O O O O O Hf O Hf Hf Hf Hf O O O O O O O O Hf Hf Hf Hf O O O O O O O Dy O O O O Dy Dy Lu Dy O Dy O Lu O O Dy", "tags": "10011111001101001000000010101101100110010001010000011001001111001111100122122122222111111222112121112121222112121222112211221121211122121222111111111111111111111111", "positions_angstrom": [[5.51, 5.089, 10.007], [6.033, 1.217, 6.449], [3.886, 8.082, 8.765], [3.046, 3.417, 11.137], [2.832, 2.142, 10.141], [0.816, 6.51, 12.049], [0.02, 0.222, 9.623], [6.853, 4.367, 10.681], [4.447, 2.524, 8.176], [1.002, 2.716, 5.412], [3.818, 0.255, 13.265], [8.259, 2.266, 11.74], [8.086, 0.843, 8.135], [1.352, 8.214, 9.826], [3.244, 1.565, 8.706], [6.092, 9.52, 7.981], [1.582, 4.099, 11.417], [9.304, 9.105, 8.184], [6.905, 5.936, 6.178], [1.547, 9.244, 6.016], [5.449, 5.414, 8.428], [9.769, 4.477, 8.645], [0.288, 3.91, 7.545], [2.596, 6.413, 6.139], [8.031, 10.232, 13.095], [10.462, 9.365, 5.737], [8.147, 9.904, 10.442], [6.982, 0.121, 7.151], [2.371, 6.315, 14.122], [4.098, 4.446, 10.405], [2.14, 1.703, 6.027], [9.328, 4.726, 11.692], [4.864, 7.775, 11.432], [4.805, 9.402, 8.952], [7.857, 9.764, 6.083], [8.973, 3.351, 9.457], [3.336, 7.231, 11.636], [8.753, 5.523, 7.955], [1.642, 5.239, 5.541], [2.315, 10.291, 12.849], [5.622, 3.816, 6.277], [9.032, 7.354, 6.12], [8.516, 5.862, 6.391], [7.414, 7.764, 16.079], [4.952, 2.414, 6.625], [0.803, 9.602, 10.542], [9.152, 8.893, 6.549], [4.192, 6.049, 6.12], [2.104, 0.169, 5.475], [2.278, 7.878, 5.434], [9.487, 4.816, 5.53], [2.141, 10.21, 11.233], [10.289, 9.289, 11.759], [5.515, 5.344, 6.792], [2.284, 7.912, 8.516], [5.132, 9.144, 10.554], [2.138, 6.531, 7.694], [2.01, 1.713, 7.663], [8.986, 10.368, 9.143], [2.141, 7.146, 12.741], [0.378, 5.178, 11.234], [8.323, 3.595, 10.928], [3.814, 0.082, 8.543], [1.738, 9.137, 7.62], [0.178, 5.386, 9.651], [7.003, 6.613, 14.98], [5.702, 6.508, 10.802], [8.272, 7.76, 12.131], [8.651, 9.305, 11.912], [0.465, 4.179, 5.955], [3.65, 2.209, 5.678], [5.553, 7.884, 12.87], [7.012, 9.627, 23.328], [1.764, 2.616, 23.345], [7.332, 7.719, 19.363], [1.765, 9.621, 23.333], [4.208, 6.113, 23.394], [1.99, 7.741, 19.248], [5.637, 2.616, 21.854], [9.452, 2.62, 23.391], [7.012, 2.623, 23.322], [0.392, 9.621, 21.862], [9.454, 6.123, 23.385], [8.334, 4.255, 17.268], [6.122, 1.505, 14.24], [6.502, 7.361, 17.454], [0.487, 4.296, 17.663], [4.249, 2.145, 14.222], [4.465, 2.456, 17.95], [1.764, 6.123, 23.344], [4.208, 2.611, 23.389], [0.394, 2.622, 21.87], [7.152, 4.339, 19.192], [8.336, 5.916, 19.418], [9.777, 4.371, 21.576], [4.496, 6.103, 18.07], [1.801, 7.869, 21.382], [1.044, 9.634, 19.485], [4.29, 9.315, 15.509], [6.346, 9.605, 19.516], [7.049, 7.87, 21.377], [9.714, 2.65, 17.81], [9.775, 7.872, 21.57], [3.094, 5.963, 19.461], [1.804, 4.373, 21.389], [8.307, 7.871, 22.959], [3.056, 0.864, 22.967], [1.922, 1.03, 19.265], [0.633, 6.141, 19.712], [7.05, 4.379, 21.373], [1.11, 1.44, 15.421], [4.207, 9.613, 23.392], [5.847, 2.622, 19.734], [9.454, 9.621, 23.385], [8.304, 0.871, 22.956], [7.047, 0.872, 21.37], [1.178, 9.944, 15.869], [5.825, 6.127, 19.718], [9.776, 0.874, 21.572], [4.521, 0.864, 21.57], [3.085, 2.762, 19.433], [6.14, 1.238, 17.625], [4.526, 4.367, 21.579], [3.056, 7.863, 22.967], [9.056, 8.318, 18.839], [1.832, 4.344, 19.187], [8.304, 4.371, 22.959], [3.079, 4.809, 15.414], [5.638, 9.617, 21.859], [0.536, 2.644, 19.719], [0.952, 1.432, 17.525], [9.714, 2.024, 15.579], [1.8, 0.876, 21.382], [4.524, 7.865, 21.576], [5.702, 4.339, 17.696], [7.014, 6.122, 23.338], [2.072, 8.688, 13.364], [0.395, 6.122, 21.867], [5.643, 6.117, 21.864], [3.059, 4.364, 22.972], [7.258, 1.024, 19.231], [2.168, 3.118, 14.862], [8.891, 0.696, 18.111], [6.971, 9.285, 15.826], [3.736, 8.123, 18.291], [1.266, 0.79, 13.52], [4.804, 4.104, 14.855], [8.397, 2.777, 19.389], [5.106, 9.723, 17.422], [3.194, 4.359, 17.445], [3.955, 6.484, 16.192], [1.093, 7.597, 17.455], [7.633, 4.083, 13.912], [10.133, 9.521, 17.396], [2.528, 8.216, 15.677], [8.158, 1.943, 13.789], [9.806, 6.175, 17.854], [3.73, 2.995, 12.495], [7.225, 6.118, 12.765], [9.006, 7.655, 16.315], [6.804, 4.597, 15.712], [3.661, 0.525, 18.506], [3.868, 1.746, 16.166], [5.851, 9.765, 13.993]]}, "notes_on_the_results": {"known_limit": "Where our DFT code holds a lanthanide's 4f shell in the core, it uses pslibrary's PAW files with an added f projector. That projector was set by agreement with VASP, so a repeat in VASP isn't wholly independent. "}, "run_times": ["melt and quench of 2 cells with the learned potential PET-MAD, 64 runs (164 atoms): 1,991 to 6,834 s each on 4 vCPUs (AMD EPYC, Intel Xeon).", "r²SCAN relaxation in our DFT code, 128 runs (164 atoms): 151 to 884 s each on 16 vCPUs (AMD EPYC, Intel Xeon).", "HSE06 single point in our DFT code, 4 runs (164 atoms): 485 to 964 s each on 16 vCPUs (AMD EPYC, Intel Xeon)."]}